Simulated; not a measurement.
{"material": "I4/mcm V₅Si₃(110) on Fm-3m PtIn₂(110)", "family": "joints between two conductors", "design": {"substrate": "PtIn2", "film": "V5Si3", "fit": 1}, "method": "One abrupt interface between two stoichiometric slabs in vacuum, at 0 K, with the film strained to the substrate. Indices are on the axes of each space group's standard setting. Each crystal was relaxed beforehand in r²SCAN+rVV10 in VASP. The learned potential PET-MAD ranked its faces and endings, and with D3 chose the arrangement, and but for magnetic metals and some other magnets set the film's thinning and inner displacements and each slab's far face, which DFT holds as they are. r²SCAN+rVV10 in our DFT code (PAW, 480 eV, dipole correction) relaxed up to 6 Å on each side of the interface, and the same atoms of each slab alone, for up to three pairs of endings. The values are those of the pair with the highest work of separation less the cost of its two cuts, which is the potential's less what the bare slabs gain in DFT.", "check_against_measurements": {"summary": "The works were compared with published values for 30 pairs. The 6 pairs of solid elements, whose values rest on estimated surface energies, were 0.27 J/m² off (root mean square), but the 24 of a metal on a carbide, nitride or boride, mostly measured as liquid drops and then raised by 28% (the median by which the solid metals' calculated surface energies exceed their liquids' measured surface tensions), were 1.3 J/m² too high on average, and their differences hardly beat predicting none (1.15 against 1.26 J/m²). The work functions of 41 faces, nearly all of elements, were 0.31 eV off, and 0.11 eV too low on average. Works between other compounds, and the distance, are unchecked. About a fifth of the library was added after this comparison: most of its magnets, ordered alloys and semimetals, every crystal of over 24 atoms, and those with Pr, Nd or a noble gas.", "properties": {"work of separation": {"bar": "missed, with an error in a change of 1.18 J/m², against a bar of 0.45 and 1.44 for predicting no change", "least_change_taken_as_resolved": "1.45 J/m²"}, "contact potential": {"bar": "missed, with an error in a change of 0.41 eV, against a bar of 0.30 and 0.82 for predicting no change", "least_change_taken_as_resolved": "0.45 eV"}}}, "warnings": ["Nothing tests how far the two crystals would react in time, or whether this interface could be grown. Other faces, endings or oxygen contents can give very different values."], "substrate": {"formula": "PtIn2", "space_group": "Fm-3m", "lattice_lengths_A": [6.387, 6.387, 6.387], "face": "(110)", "cells_in_the_ending": 1, "outer_planes_before_relaxing": "PtIn₂, PtIn₂ at 2.3 Å", "on_the_relaxed_bare_face": "each element's outermost atom lies at a depth of 0.0 Å for In and 0.2 Å for Pt", "bare_work_function_eV": 4.45}, "film": {"formula": "V5Si3", "space_group": "I4/mcm", "lattice_lengths_A": [9.34, 9.34, 4.69], "face": "(110)", "cells_in_the_ending": 1, "outer_planes_before_relaxing": "V₂Si, V₂ at 1.0 Å, V₂Si₂ at 2.3 Å", "on_the_relaxed_bare_face": "each element's outermost atom lies at a depth of 0.0 Å for Si and 0.1 Å for V", "note": "The lattice lengths are the unstrained crystal's, and the bare levels the strained film's.", "bare_work_function_eV": 4.33}, "fit": "2 cells of V₅Si₃(110) on 2 of PtIn₂(110), with [001] along [1-10], in 57.7 Å² and 100 atoms; the film is strained by −3.3% and −3.7% in the plane and +2.2% along its normal", "values": {"work_of_separation_J_per_m2": 2.83, "shortest_distance_across_A": 2.55, "contact_potential_eV": -0.12}, "standard_errors": {}, "definitions": {"work_of_separation_J_per_m2": "The energy to part the interface into two relaxed slabs, with the film still strained.", "shortest_distance_across_A": "The shortest distance between an atom of the substrate and one of the film.", "contact_potential_eV": "The film's work function less the substrate's, on the bare faces that join."}, "search": ["the learned potential PET-MAD, with D3's dispersion, relaxed 30 placings of 3 pairs of endings, and has a work of separation of 3.04 J/m² for this one", "PtIn₂ ends, before relaxing and in one cell of its face, in PtIn₂, PtIn₂ at 2.3 Å", "V₅Si₃ ends, before relaxing and in one cell of its face, in V₂Si, V₂ at 1.0 Å, V₂Si₂ at 2.3 Å"], "other_endings": ["in the same DFT with V₅Si₃ ending in Si, V₂Si at 1.0 Å, V₂ at 2.0 Å (the cut goes through a plane of Si₂, and leaves it partly filled, with Si), which ranks 0.31 J/m² behind: contact potential +0.50 eV and work of separation 2.60 J/m², with a bare work function of 4.95 eV for V₅Si₃ and Si–Pt nearest across (its joined cell's furthest atom, of Si, moved 2.28 Å; less sure, for a rearranged joined cell and a rearranged bare slab)", "in the same DFT with V₅Si₃ ending in Si₂, V₂Si at 1.0 Å, V₂ at 2.0 Å, which ranks 0.82 J/m² behind: contact potential +0.27 eV and work of separation 2.00 J/m², with a bare work function of 4.72 eV for V₅Si₃ and Si–Pt nearest across (its joined cell's furthest atom, of In, moved 0.44 Å)"], "bonding": "shortest distance across 2.55 Å (Si–Pt, the film's atom first); contacts within 1.17 times their covalent radii and 0.7 Å of both atoms' shortest: Si–Pt 3.5 per nm² at 2.55 Å, V–Pt 6.9 per nm² at 2.63–2.78 Å, V–In 20.8 per nm² at 2.76–3.24 Å, Si–In 3.5 per nm² at 2.86–2.87 Å", "structure": {"cell_A": [[4.516, 0.0, 0.0], [0.0, 12.774, 0.0], [0.0, 0.0, 40.32]], "symbols": "Pt In In Pt In In Pt In In Pt In In Pt In In Pt In In Pt In In Pt In In Pt In In Pt In In Pt In In Pt In In Si Si V V Si V V V V Si Si V V Si V V Si Si V V Si V V V V Si Si V V Si V V Si Si V V Si V V V V Si Si V V Si V V Si Si V V Si V V V V Si Si V V Si V V", "substrate_atoms": 36, "positions_from_the_learned_potential_A": [[2.26, 3.19, 7.41], [4.51, 4.73, 7.3], [4.51, 1.64, 7.3], [4.52, 12.77, 9.54], [2.26, 1.58, 9.58], [2.26, 4.8, 9.58], [2.26, 3.19, 11.81], [0.0, 4.79, 11.81], [0.0, 1.6, 11.81], [0.03, 0.02, 14.03], [2.29, 1.6, 14.09], [2.2, 4.79, 14.05], [2.22, 3.15, 16.34], [4.36, 4.8, 16.23], [0.03, 1.54, 16.38], [0.48, 0.26, 18.82], [2.72, 1.95, 18.84], [1.9, 5.05, 18.2], [2.26, 9.58, 7.41], [4.51, 11.12, 7.3], [4.51, 8.03, 7.3], [4.52, 6.38, 9.54], [2.26, 7.97, 9.58], [2.26, 11.19, 9.58], [2.26, 9.58, 11.81], [0.0, 11.18, 11.81], [0.0, 7.98, 11.81], [4.47, 6.4, 14.03], [2.22, 7.99, 14.09], [2.31, 11.18, 14.05], [2.29, 9.54, 16.33], [0.15, 11.18, 16.23], [4.48, 7.92, 16.38], [4.03, 6.65, 18.82], [1.79, 8.34, 18.84], [2.61, 11.43, 18.2], [4.5, 8.05, 33.02], [2.24, 8.07, 33.02], [1.11, 9.97, 31.89], [1.11, 12.54, 31.88], [3.37, 11.25, 31.98], [3.38, 0.74, 30.97], [3.38, 9.0, 30.97], [2.28, 11.25, 29.62], [4.47, 11.26, 29.62], [1.12, 9.12, 29.59], [1.12, 0.62, 29.59], [3.38, 9.0, 28.23], [3.37, 0.74, 28.23], [3.37, 11.26, 27.35], [1.11, 12.53, 27.28], [1.12, 9.98, 27.28], [2.24, 8.06, 26.24], [4.5, 8.06, 26.24], [3.35, 9.99, 25.22], [3.34, 12.53, 25.21], [1.08, 11.26, 25.13], [1.08, 0.74, 24.24], [1.08, 9.0, 24.25], [4.46, 11.26, 22.87], [2.13, 11.26, 22.85], [3.29, 9.12, 22.9], [3.29, 0.62, 22.9], [1.04, 9.01, 21.57], [1.03, 0.76, 21.51], [0.97, 11.23, 20.53], [3.2, 12.49, 20.66], [3.26, 9.95, 20.63], [2.25, 1.67, 33.02], [4.5, 1.68, 33.02], [3.37, 3.59, 31.89], [3.37, 6.15, 31.88], [1.11, 4.87, 31.98], [1.12, 7.13, 30.97], [1.12, 2.61, 30.97], [0.02, 4.87, 29.62], [2.21, 4.87, 29.62], [3.38, 2.73, 29.59], [3.37, 7.01, 29.59], [1.12, 2.61, 28.23], [1.12, 7.13, 28.23], [1.12, 4.87, 27.35], [3.37, 6.14, 27.28], [3.38, 3.6, 27.28], [4.5, 1.67, 26.24], [2.25, 1.68, 26.24], [1.14, 3.6, 25.22], [1.15, 6.14, 25.21], [3.41, 4.87, 25.13], [3.42, 7.13, 24.24], [3.41, 2.61, 24.25], [2.36, 4.87, 22.85], [0.04, 4.88, 22.87], [1.19, 2.74, 22.9], [1.2, 7.01, 22.9], [3.44, 2.62, 21.58], [3.47, 7.15, 21.51], [3.53, 4.84, 20.54], [1.29, 6.1, 20.66], [1.24, 3.56, 20.63]], "relaxed_positions_A": [[2.26, 3.19, 7.41], [4.51, 4.73, 7.3], [4.51, 1.64, 7.3], [4.52, 12.77, 9.54], [2.26, 1.58, 9.58], [2.26, 4.8, 9.58], [2.26, 3.19, 11.81], [0.0, 4.79, 11.81], [0.0, 1.6, 11.81], [0.02, -0.0, 14.03], [2.28, 1.59, 14.1], [2.21, 4.77, 14.06], [2.23, 3.14, 16.35], [4.37, 4.79, 16.24], [0.03, 1.53, 16.37], [0.46, 0.22, 18.78], [2.69, 1.93, 18.86], [1.89, 5.01, 18.23], [2.26, 9.58, 7.41], [4.51, 11.12, 7.3], [4.51, 8.03, 7.3], [4.52, 6.38, 9.54], [2.26, 7.97, 9.58], [2.26, 11.19, 9.58], [2.26, 9.58, 11.81], [0.0, 11.18, 11.81], [0.0, 7.98, 11.81], [4.49, 6.38, 14.03], [2.23, 7.98, 14.1], [2.3, 11.16, 14.06], [2.28, 9.53, 16.35], [0.14, 11.18, 16.24], [4.48, 7.92, 16.37], [4.04, 6.61, 18.78], [1.82, 8.32, 18.86], [2.61, 11.4, 18.23], [4.51, 8.1, 33.07], [2.25, 8.11, 33.08], [1.12, 10.01, 31.94], [1.12, 12.58, 31.94], [3.37, 11.3, 32.03], [3.38, 0.78, 31.03], [3.38, 9.04, 31.02], [2.28, 11.3, 29.67], [4.47, 11.3, 29.67], [1.12, 9.16, 29.65], [1.12, 0.66, 29.65], [3.38, 9.04, 28.28], [3.38, 0.78, 28.28], [3.38, 11.3, 27.41], [1.12, 12.57, 27.33], [1.12, 10.02, 27.33], [2.25, 8.1, 26.29], [4.51, 8.1, 26.29], [3.36, 10.02, 25.24], [3.35, 12.58, 25.24], [1.09, 11.3, 25.16], [1.08, 0.78, 24.29], [1.1, 9.04, 24.3], [4.47, 11.29, 22.91], [2.15, 11.29, 22.89], [3.32, 9.14, 22.92], [3.31, 0.67, 22.91], [1.06, 9.05, 21.59], [1.04, 0.85, 21.43], [0.98, 11.27, 20.58], [3.22, 12.51, 20.68], [3.28, 9.98, 20.64], [2.25, 1.71, 33.07], [4.51, 1.72, 33.08], [3.38, 3.63, 31.94], [3.38, 6.19, 31.94], [1.12, 4.91, 32.03], [1.12, 7.17, 31.03], [1.12, 2.65, 31.02], [0.02, 4.91, 29.67], [2.21, 4.91, 29.67], [3.38, 2.77, 29.65], [3.38, 7.05, 29.65], [1.12, 2.65, 28.28], [1.12, 7.17, 28.28], [1.12, 4.91, 27.41], [3.38, 6.18, 27.33], [3.38, 3.64, 27.33], [4.51, 1.72, 26.29], [2.25, 1.72, 26.29], [1.14, 3.63, 25.24], [1.14, 6.19, 25.24], [3.4, 4.91, 25.16], [3.41, 7.16, 24.29], [3.4, 2.65, 24.3], [2.34, 4.9, 22.89], [0.03, 4.9, 22.91], [1.18, 2.75, 22.92], [1.19, 7.05, 22.91], [3.43, 2.66, 21.6], [3.46, 7.23, 21.43], [3.52, 4.88, 20.58], [1.28, 6.13, 20.68], [1.22, 3.59, 20.64]], "largest_force_eV_per_A": 0.045}, "run_times": ["structure search with the learned potential PET-MAD and D3 (100 atoms): 264 s on 16 vCPUs (AMD EPYC).", "r²SCAN+rVV10 relaxation of a slab in our DFT code, 7 runs (36 to 100 atoms): 84 to 386 s each on 16 vCPUs (Intel Xeon).", "r²SCAN+rVV10 single point of a slab in our DFT code, 7 runs (36 to 100 atoms): 146 to 425 s each on 16 vCPUs (Intel Xeon)."]}